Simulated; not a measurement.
{"formula": "Zn2P2S6", "space_group": "C2/m", "property": "the band gap in LAK, TASK, mTASK or HLE17, semilocal stand-ins for a hybrid", "method": {"name": "a meta-GGA made for gaps, starting from the crystal as relaxed in r²SCAN+rVV10", "program": "VASP 6.6.1", "settings": {"functional": "HLE17"}, "run_in": "HLE17", "in_general": "Each meta-GGA is self-consistent on the ground state's structure and magnetic order, without spin–orbit coupling. Against measured gaps, our mean signed errors for s–p semiconductors and for insulators over 4.5 eV were: TASK +0.1 and −0.5 eV, mTASK +0.4 and +0.5, LAK −0.2 and −2.4, HLE17 −0.3 and −1.7, and r²SCAN −0.6 and −2.5. All were low for oxides with empty d shells, and TASK averaged −0.7 in oxides and fluorides. VASP gives the levels, and our own scripts find the band edges. Any check in GPAW calls Libxc through a wrapper of our own for LAK and HLE17, and makes some of its PAW files afresh.", "caveats": ["HLE17's authors scaled its exchange and correlation empirically, partly to match semiconductors' measured band gaps, and this crystal may have been among those used."]}, "values": {"band_gap_in_HLE17_in_eV": 2.71, "excess_of_the_least_direct_gap_over_the_band_gap_in_HLE17_in_eV": 0.41}, "structure": {"cell": {"a": 5.946, "b": 10.297, "c": 6.758, "beta": 106.93}, "sites": [["Zn", "4g", 0, 0.1674, 0], ["P", "4i", 0.4434, 0, 0.8303], ["S", "4i", 0.2505, 0, 0.2462], ["S", "8j", 0.2474, 0.3345, 0.2474]], "relaxed_in": "r²SCAN+rVV10", "starting_structure": "a calculated one from the Materials Project"}, "notes_on_the_results": {"notes": ["Band gap in HLE17, by VASP, on the structure that r²SCAN+rVV10 gave: 2.71 eV, indirect, from a point near k = (0.33, 0.98, −0.38) to Γ. The least direct gap is 3.13 eV, at a point near k = (0.66, 0.01, −0.51). Here k is in the reciprocal axes of the conventional cell.", "Band gap in r²SCAN+rVV10 itself, by our DFT code in the ground state: 2.51 eV, indirect, from a point near k = (0.33, 1, −0.4) to Γ."]}, "run_times": {"this_calculation": ["VASP, HLE17 ground state and band-edge search (10 atoms, 48 k-points): 3.6 min on 16 vCPUs (Intel Xeon)."]}}